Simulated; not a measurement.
{"formula": "LiBr", "space_group": "Fm-3m", "property": "the optical frequencies, with the atoms that move in each", "method": {"name": "lattice dynamics at Γ, starting from the crystal as relaxed in RPBE", "program": "our DFT code", "run_in": "RPBE", "as_run": ["Our DFT code calculated the vibrations at Γ by perturbation theory in RPBE, for the relaxed crystal."], "in_general": "The harmonic frequencies at the zone centre of the primitive cell are calculated in the ground state's own method and magnetic order, for a metal or an insulator. They leave out the longitudinal shift, anharmonicity and the rest of the zone, so they can't show that a crystal is stable. Against 15 or more crystals' measurements, r²SCAN's and HSE06's highest frequency was typically 2 or 3% off, more if soft. Our DFT code gives the force constants, or VASP the forces on displaced atoms, from which our own scripts take them. The scripts impose the crystal's symmetry and the acoustic sum rule, and find the modes."}, "notes": ["Our DFT code calculated the vibrations at Γ by perturbation theory in RPBE, for the relaxed crystal."], "structure": {"cell": {"a": 5.625}, "sites": [["Li", "4a", 0, 0, 0], ["Br", "4b", 0.5, 0.5, 0.5]], "relaxed_in": "RPBE", "starting_structure": "a measured one from the Crystallography Open Database"}, "values": {"lowest_optical_vibration_at_Γ_in_cm⁻¹": 105, "highest_vibration_at_Γ_without_the_longitudinal_shift_in_cm⁻¹": 105}, "notes_on_the_results": {"notes": ["Optical vibrations at Γ in cm⁻¹: 105 (×3). Its kinetic energy is 92% Li. In a polar crystal these are the transverse frequencies.", "Each element's frequency in cm⁻¹, if one of its atoms moved in every primitive cell, all in step, with the other atoms held, as a root mean square over sites and directions: Li 101 and Br 30. That leaves out the forces between an atom and its own copies, the nearest 4.0 Å away, so an atom that moved alone could be far faster. The root mean square of all the frequencies at Γ, with the three acoustic ones as zero, is 75 cm⁻¹."]}, "run_times": {"this_calculation": ["Our DFT code, RPBE DFPT Γ-point phonons with their ground state (2 atoms, 6×6×6 k-mesh): 1 s on 4 vCPUs (Intel Xeon)."]}}